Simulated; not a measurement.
{"formula": "LaYPt2Si2", "space_group": "P-3m1", "property": "relaxed structure and formation energy", "method": {"name": "r²SCAN", "program": "dft", "known_error": "On alloys and other crystals with few anions or none in our tests, it missed measured formation enthalpies by 0.05 eV per atom and volumes by 1.5% on average. Its competing phases and elements may have used any of our builds. Put on one zero, their energies agreed within 0.13 meV per atom in nine of ten, but about one magnetic run in fifty ended in another state."}, "notes": ["A learned potential took the relaxation's first steps, and DFT finished it. No distortion of lower symmetry was looked for, except any that an order of spins or orbitals brings, so the crystal may be unstable against one.", "The values with spin–orbit coupling rest on a further run, with no atom moved. All the others leave it out.", "The hull is built from a list of measured and predicted phases of these elements, in the same method. Most of those were relaxed by a learned potential and then loosely by DFT, which in a few left the potential's cell as it was.", "In our tests the cohesive energies of 22 transition metals missed by 0.4 eV per atom on average, and a compound carries its elements' errors in proportion.", "The states at the Fermi level are averaged over about 0.1 eV.", "The formation energy is relative to double hcp La, hcp Y (ferromagnetic in r²SCAN, unlike the real metal; the moments lower that metal by about 40 meV per Y atom), fcc Pt and diamond Si.", "Our list of phases has no other structure of this formula, so none was compared."], "structure": {"cell": {"a": 4.165, "c": 8.456}, "sites": [["La", "1a", 0, 0, 0], ["Y", "1b", 0, 0, 0.5], ["Pt", "2d", "1/3", "2/3", 0.2658], ["Si", "2d", "1/3", "2/3", 0.7387]], "relaxed_in": "r²SCAN", "before_relaxation": {"source": "a calculated one from the Alexandria database", "space_group": "P-3m1", "cell": {"a": 4.187, "c": 8.402}, "sites": [["La", "1a", 0, 0, 0], ["Y", "1b", 0, 0, 0.5], ["Pt", "2d", "1/3", "2/3", 0.2663], ["Si", "2d", "1/3", "2/3", 0.7399]]}}, "values": {"formation_energy_eV_per_atom": -1.238, "energy_above_hull_meV_per_atom": 32, "cohesive_energy_eV_per_atom": 6.03, "band_gap_eV": 0.0, "states_at_fermi_level_per_eV_per_atom": 0.7, "unenhanced_sommerfeld_coefficient_mJ_per_K2_per_mol_of_atoms": 1.64, "density_g_per_cm3": 8.81, "volume_Å3_per_atom": 21.17, "magnetic_order": "none", "formation_energy_with_spin_orbit_eV_per_atom": -1.23, "band_gap_with_spin_orbit_eV": 0.0, "states_at_fermi_level_with_spin_orbit_per_eV_per_atom": 0.68, "dimensions_of_bonding": 3, "is_polar": false, "nearest_neighbours_Å": {"Pt–Si": 2.41, "Y–Pt": 3.12, "La–Si": 3.27}, "neighbours": {"La": "6 Si at 3.27 Å and 6 Pt at 3.29 Å", "Y": "6 Pt at 3.12 Å and 6 Si at 3.14 Å", "Pt": "3 Si at 2.41 Å, 3 Y at 3.12 Å and 3 La at 3.29 Å", "Si": "3 Pt at 2.41 Å, 3 Y at 3.14 Å and 3 La at 3.27 Å"}, "lowest_mixture_of_other_formulas": [{"formula": "LaPtSi", "space_group": "I4_1md", "share_of_atoms": 0.5, "formation_energy_eV_per_atom": -1.249, "structure_is_from": "the Materials Project"}, {"formula": "YPtSi", "space_group": "Pmmn", "share_of_atoms": 0.5, "formation_energy_eV_per_atom": -1.292, "structure_is_by_analogy": true}], "energy_above_that_mixture_meV_per_atom": 32}, "notes_on_the_results": {"notes": ["No lower state came from starting with parallel or opposed spins."]}, "run_times": {"relaxation_and_ground_state": ["The learned potential PET-MAD, first guess at the structure, which DFT may not use (6 atoms): 9 s on 4 vCPUs (Intel Xeon).", "r²SCAN single point, 9 runs (6 atoms): from 7 s (375 k-points, light settings) to 15 s (375 k-points, spin-polarised, light settings) on 4 vCPUs (AMD EPYC), summing to 1.7 min.", "r²SCAN single point, 4 runs (12 atoms, spin-polarised, light settings): from 9 s (225 k-points) to 17 s (250 k-points) on 16 vCPUs (AMD EPYC), summing to 51 s.", "r²SCAN relaxation (6 atoms, 375 k-points, 5 steps): 15 s on 4 vCPUs (AMD EPYC).", "r²SCAN single point with band energies (6 atoms, 450 k-points, bands at 212 k-points): 19 s on 4 vCPUs (AMD EPYC).", "r²SCAN single point with density of states (6 atoms, 196 k-points, 1,568-point k-mesh for the density of states): 11 s on 4 vCPUs (AMD EPYC).", "r²SCAN+SOC single point with density of states (6 atoms, 196 k-points, 1,568-point k-mesh for the density of states): 17 s on 16 vCPUs (AMD EPYC).", "Together these used 29 vCPU-minutes."]}}